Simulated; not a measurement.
{"formula": "SnNbF6", "space_group": "C2/m", "property": "band gap and magnetic moments under pressure", "method": {"name": "r²SCAN, from cells of slightly less and more volume with the shape and atoms relaxed, at 0 K", "program": "dft", "known_error": "In our tests of r²SCAN on nine mostly stiff crystals without moments, the gap's dE/d ln V was on average 1.0 eV from the measured one and its dE/dP 7 meV per GPa, though a soft crystal's error per GPa can be many times that, and those tests say nothing of a magnet's slopes."}, "notes": ["The slopes leave out spin–orbit coupling, which can change them.", "The remaining notes are on the crystal's structure and ground state.", "r²SCAN can choose the wrong magnetic order, or give one to a crystal that really has none."], "caution": "Some of these results are doubtful; see the notes after them.", "structure": {"cell": {"a": 9.498, "b": 6.351, "c": 5.717, "beta": 120}, "sites": [["Sn", "2a", 0, 0, 0], ["Nb", "2d", 0, 0.5, 0.5], ["F", "4i", 0.2653, 0, 0.3929], ["F", "8j", 0.0587, 0.2723, 0.7701]], "relaxed_in": "r²SCAN", "starting_structure": "a calculated one from the Alexandria database"}, "values": {"gap_slope_with_pressure_meV_per_GPa": 219, "gap_slope_with_log_volume_eV": -0.89, "least_direct_gap_slope_with_log_volume_eV": -0.65, "log_moment_slope_with_log_volume": 0.01, "hydrostatic_bulk_modulus_GPa": 4.1}, "ground_state": {"method": "r²SCAN", "program": "dft", "energy_above_hull_meV_per_atom": 100, "band_gap_eV": 0.64, "band_gap_with_spin_orbit_eV": 0.61, "magnetic_order": "ferromagnetic", "kind_of_order_is_decided_in_this_method": false}, "notes_on_the_results": {"notes": ["With 2% less and more volume (steps of 0.02 in ln V), and the shape and atoms relaxed, in the same magnetic order, the pressure changes by +0.09 and −0.08 GPa, which is a bulk modulus of 4.1 GPa. Each 1% of volume changes a by 1.17%, b by −0.19% and c by 0.57%, and the angles too.", "The r²SCAN gap changes by +17 meV when squeezed and by −18 meV when stretched, so dE/d ln V is −0.89 eV and dE/dP is 219.3 meV per GPa.", "The least direct gap changes by +16 meV when squeezed and by −10 meV when stretched, so its dE/d ln V is −0.65 eV and its dE/dP is 159.0 meV per GPa. The two sides differ, so that slope is rough.", "The integral of the spin density's size, which is 0.13 μB per atom, changes by −0.03% when squeezed and by +0.02% when stretched, so d ln m/d ln V is 0.01. The net moment doesn't change.", "Its elastic constants didn't settle whether the structure is mechanically stable, and these results are for it with its symmetry kept.", "A slope of under 1 eV in the volume is within the method's error, so even its sign is unsure.", "The remaining notes are on the crystal's structure and ground state.", "The magnetic order is undecided, since the lowest states are too close to rank with confidence.", "The gap depends on the order: in r²SCAN and on the same k-points, another state, with opposed spins and no net moment, has a gap that is 0.16 eV wider.", "Without a U, the gap in r²SCAN of a compound with moments on an open d shell can be several times too narrow."]}, "run_times": {"this_property": ["r²SCAN relaxation in a fixed cell, 9 runs (8 atoms, 252 k-points, spin-polarised): from 15 s (4 steps) to 55 s (6 steps) on 16 vCPUs, summing to 3.7 min.", "r²SCAN single point with band energies, 3 runs (8 atoms, 252 k-points, spin-polarised): from 7 s (bands at 75 k-points) to 22 s (bands at 76 k-points) on 16 vCPUs, summing to 42 s.", "Together these used 71 vCPU-minutes."]}}